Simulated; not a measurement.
{"formula": "Sc4Zr5", "space_group": "I4/mmm", "property": "Bader charges", "method": {"name": "r²SCAN, with Bader's analysis of the density", "program": "our DFT code", "known_error": "In our tests on over 100 crystals, our DFT code's and VASP's mean charges of an element differed by 0.01 e in the median, and by about 0.3 e at most, in perchlorates, where our DFT code's match a calculation with all the electrons."}, "notes": ["Sites are numbered by element in the order of the structure's list, and are given only where an element's atoms differ by 0.05 e or more.", "A Bader charge is not an oxidation state: in a salt it's usually smaller, and in an alloy it also counts how the atoms share the space.", "Our own script averages the atoms' charges, and gives any maximum of the density on a bond between two like atoms of a non-metal or metalloid to those atoms.", "Electrons between the atoms, as in an electride, count as an atom's unless the density has a maximum there."], "values": {"mean_charges_e": {"Sc": 0.97, "Zr": -0.77}, "charges_of_unlike_sites_e": {"Zr1": -0.22, "Zr2": -0.91}, "mean_basin_volumes_Å3": {"Sc": 16.1, "Zr": 30.0}}, "structure": {"cell": {"a": 9.702, "c": 4.556}, "sites": [["Sc", "8i", 0.3255, 0, 0], ["Zr", "2a", 0, 0, 0], ["Zr", "8h", 0.3362, 0.3362, 0]], "relaxed_in": "r²SCAN", "starting_structure": "a calculated one from the Alexandria database"}, "ground_state": {"method": "r²SCAN", "program": "our DFT code", "energy_above_hull_meV_per_atom": 67, "magnetic_order": "none"}, "run_times": {"this_property": ["Our DFT code, r²SCAN single point with Bader charges (9 atoms, 375 k-points): 25 s on 4 vCPUs (AMD EPYC)."]}}